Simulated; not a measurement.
{"formula": "La2O2(SO4)", "space_group": "C2/c", "property": "point defect", "of": {"defect": "Y on La's site"}, "method": {"name": "r²SCAN supercell at one k-point, searched from several starting structures in PBEsol, corrected for its size, and set against HSE06's band edges", "program": "VASP 6.6.1, with our DFT code for the band edges and the permittivity, and pydefect 0.10.1 for the correction", "known_error": "This sort of defect wasn't checked systematically, but donors' levels deeper than 0.1 eV were 0.4 eV from measured ones on average, and anion vacancies' 0.6 eV; formation energies were 0.5 eV off for Schottky and Frenkel pairs, nearly all in halides, and a like calculation of neutral oxygen vacancies was 0.8 eV off."}, "notes": ["Charges from +4 to −4 were calculated, in a supercell of 72 atoms whose images lie 9.6 Å apart. There, at one mean-value k-point, away from Γ, VASP relaxed 31 defect structures with PBEsol, and then, with r²SCAN, the best at each charge that the defect held. A relaxation stops, often at its first step in the second functional, once it is predicted to gain under 4 meV more in the first or 8 meV in the second, and that gain is counted. One that runs out of steps may have up to 50 meV left. The size correction (after Kumagai and Oba) uses a static permittivity of 10.3 to 17.3 by axis.", "The remaining notes are on the crystal's structure and ground state.", "The gap in r²SCAN is typically 20 to 30% too narrow, by our tests."], "caution": "Some of these results are doubtful; see the notes after them.", "values": {"stable_charges": null, "transition_levels": null, "formation_energy_with_fermi_level_at_valence_band_top_eV": null, "formation_energy_with_fermi_level_in_mid_gap_eV": null}, "structure": {"cell": {"a": 14.409, "b": 4.288, "c": 8.389, "beta": 107.05}, "sites": [["La", "8f", 0.1673, 0.0057, 0.0836], ["S", "4e", 0, 0.442, 0.25], ["O", "8f", 0.001, 0.2387, 0.3941], ["O", "8f", 0.0888, 0.3657, 0.7931], ["O", "8f", 0.2473, 0.4869, 0.6236]], "relaxed_in": "r²SCAN", "starting_structure": "a calculated one from the Materials Project"}, "ground_state": {"method": "r²SCAN", "program": "our DFT code", "energy_above_hull_meV_per_atom": 0, "magnetic_order": "none"}, "notes_on_the_results": {"notes": ["The band edges are HSE06's, by our DFT code, 6.8 eV apart. Aligned by the mean electrostatic potential, HSE06's valence-band top lies 0.68 eV below r²SCAN's, and its conduction-band bottom 0.79 eV above r²SCAN's, whose gap is 5.33 eV with the supercell's settings. Unless it is said below, a deep level stays put while those edges move, so its depth changes by that edge's shift.", "The defect's levels aren't settled, since at a charge of −2, −3 and −4 the whole cell rearranged. Started from the same rearrangement, the perfect supercell gains nothing that matters in PBEsol, so the rearrangement is the defect's own, and reaches too far for this cell.", "The study goes on without counting those runs of the defect, so none of the numbers below is settled. That leaves no calculated state at a charge of −3, though one there may be stable. It may lie far lower, so any formation energy below may be far too high, and any charge beyond those that were calculated is a guess. As the Fermi level rises through the gap, the defect's charge goes from +3 to +2, then 0, then −2, then −4. (+3/+2) lies 0.40 eV above the valence-band top and 6.39 eV below the conduction-band bottom. (+2/0) lies 0.85 eV above the valence-band top and 5.95 eV below the conduction-band bottom. It takes more than one electron at once, but there the charge +1 lies 0.04 eV higher with its hole self-trapped (and its self-interaction taken out), so near that a negative U isn't shown. (0/−2) lies 4.96 eV above the valence-band top and 1.83 eV below the conduction-band bottom. It takes more than one electron at once (negative U), and there the charge −1 lies 0.98 eV higher. (−2/−4) isn't settled: at a charge of −3, a state that holds its hole may be missing. Whatever that state's energy, the charges −2 and −4 cross 5.12 eV above the valence-band top and 1.67 eV below the conduction-band bottom. The charge of −2 may not be stable at all, since the state at a charge of −3 may lie lower.", "At a charge of 0, it has 8 O at 2.28 to 2.89 Å, where La had 8 O at 2.38 to 2.84 Å. At a charge of +2, it has 8 O at 2.25 to 2.68 Å, where La had 8 O at 2.38 to 2.84 Å, and lies 0.3 Å off the site, and 2 O atoms have moved 0.7 to 0.8 Å off their sites, and two O have formed a bond of 1.52 Å. At a charge of −2, it has 8 O at 2.27 to 2.91 Å, where La had 8 O at 2.38 to 2.84 Å, and one O atom has moved 1.2 Å away from the defect's site. At a charge of +3, with one unpaired electron and 82% of the atoms' spin on two O, it has 8 O at 2.22 to 2.69 Å, where La had 8 O at 2.38 to 2.84 Å, and lies 0.5 Å off the site, and 2 O atoms have moved 0.7 to 0.8 Å off their sites, and two O have formed a bond of 1.36 Å. At a charge of −4, it has 7 O at 2.21 to 2.77 Å, where La had 8 O at 2.38 to 2.84 Å (of which 1 O is now 3.05 Å away), and 2 O atoms have moved 1.2 to 1.4 Å off their sites.", "Formation energy, not settled: 0.17 eV with the Fermi level in mid-gap (−1.92 eV at the valence-band top and −6.85 eV at the conduction-band bottom), under the conditions of growth that favour the defect most, with chemical potentials, counted from the elements at 0 K, of −6.31 eV for Y and −6.34 eV for La, in equilibrium with solid Y₂O₂(SO₄) (structure by analogy). Where the energy is below zero, the defect would form until it had moved the Fermi level.", "At a charge of +1 the defect can capture an electron from the conduction-band bottom, which frees 5.99 eV. Its luminescence isn't settled, since its levels aren't, so these numbers are only for information. The atoms then move, by 3.4 amu^½ Å in mass-weighted distance, and give 1.31 eV to phonons, so the emission peaks at 4.68 eV. Of that relaxation, 0.37 eV is the correction for the cell's size, mostly for the ions' polarisation beyond it. The motion and its forces are only those within the cell. By the forces that set off that motion, the phonons' mean energy is 44 meV, and so the Huang–Rhys factor is 30. That makes the band 0.57 eV wide at half its height in the cold, and 0.68 eV at 300 K. The two states' parabolas cross 4.2 eV up, which is the classical barrier to capture without light. Any error in HSE06's gap passes into these energies. This capture is at the level (+1/0), 0.80 eV above the valence-band top and 5.99 eV below the conduction-band bottom. That isn't among the levels above, since the state at a charge of +1 misses being stable by 0.04 eV where it comes nearest. In that state the hole traps itself. It is shared by two O, which close from 2.90 to 2.57 Å and hold 52% and 28% of its orbital.", "At a charge of −2, −3 and −4 at least one starting structure didn't settle, or rearranged the whole cell, and is left out. Much of the conduction-band bottom lies on La, whose 4f levels r²SCAN misplaces, so the defect's levels are less sure than usual.", "These further numbers aren't settled. States at a charge of −2, −3 and −4 aren't counted, since the whole cell rearranged. If they are counted, then by r²SCAN's own states, at +3, +2, 0, −1, −2, −3 and −4, without the trapped one, the metastable (−3/−4) lies 3.40 eV above the valence-band top, (0/−2) lies 2.07 eV below the conduction-band bottom, (−2/−4) lies 1.86 eV below the conduction-band bottom and the uncounted state at a charge of −3 misses being stable by 1.53 eV.", "An electron that might trap itself beside it wasn't sought. This Y has its usual valence at a charge of 0, so at −2 and −4 the last electrons may be trapped on the host's atoms beside it. This Y has no valence electron left to give once the defect's charge is 0, so at +2 the further holes are on the host's atoms. Only the nearest neighbours are listed, so longer bonds may be left out."]}, "run_times": {"this_property": ["Our DFT code, r²SCAN single point (18 atoms, 36 k-points): 9 s on 4 vCPUs (AMD EPYC).", "Our DFT code, HSE06 single point with band energies (18 atoms, 30 k-points, bands at 3 k-points): 90 s on 16 vCPUs (AMD EPYC).", "Our DFT code, r²SCAN single point with band energies (18 atoms, 80 k-points, bands at 4 k-points): 16 s on 4 vCPUs (AMD EPYC).", "Our DFT code, r²SCAN DFPT Γ-point phonons, permittivity and Born charges with their ground state (18 atoms, 36 k-points, further k-points of its own for the field's response): 34 s on 16 vCPUs (AMD EPYC).", "pydefect, finite-size charge corrections, 46 runs: 2 to 7 s each on 4 vCPUs, summing to 2.3 min.", "Its runs, timed or not, include those on the perfect crystal, and any on an element, but not those behind its hull of competing phases."]}}